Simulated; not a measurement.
{"compound": "Nb2Sr(dmae)2(C2H6O)2(OEt)10", "formula": "C32H82N2Nb2O14Sr", "g_per_mol": 992.4, "ligands_with_charges_guessed_from_their_bond_lengths": {"dmae": "CN(C)CC[O-], bound by 1 N and 1 O to 2 metal atoms", "C2H6O": "CCO, bound by 1 O", "OEt": "CC[O-], bound 8 by 1 O, 2 by 1 O to 2 metal atoms"}, "crystal": "The start is a measured structure (at 213 K, Jones et al., 2004, doi:10.1039/b312697h; COD 7204759). Some of its sites were disordered, and only one of each was kept. As it's used here, it's in Pbcn and is made of molecules, with 4 C32H82N2Nb2O14Sr in a primitive cell.", "method": "Plane-wave PAW DFT in VASP 6.6.1, at 520 eV, without spin–orbit coupling. rev-vdW-DF2 relaxed the crystal, with its cell and in its starting symmetry unless a mode at Γ proved clearly unstable, and the free molecule. r²SCAN-D4, r²SCAN+rVV10 and, in all but the dearest crystals, PBE0-D4 are single points on those structures. The compound is taken to stay this crystal and to evaporate whole: melting, other crystal forms, the loss of a ligand and decomposition weren't calculated, so a value doesn't show that it can be sublimed. Each molecule is in a cube that keeps it over 9 Å from its images, with a dipole correction. The crystal's k-mesh is 1×1×1 for its energies, in a primitive cell of 14.5×16.4×19.6 Å, and repeats over at least 10.5 Å for its relaxation. PBE0's exact exchange is cut off at 7 Å in both phases. No larger or smaller molecule was tried in the vapour. Its vibrations weren't calculated, so it has no vapour pressure, and the crystal's stability is untested.", "known_errors": ["In a check against measurements, rev-vdW-DF2 met our marks for enthalpies and temperatures, but missed our mark for changes between like compounds. They're mostly halides, carbonyls, cyclopentadienyls and β-diketonates, with no amide or alkoxide. Some vibrations, single points and gases' shapes were redone after its first scores.", "On 69 measured crystals the enthalpy's mean error was 13% in rev-vdW-DF2, 13% in r²SCAN-D4, 19% in r²SCAN+rVV10 and 11% in PBE0-D4, with biases of +8%, +3%, +17% and +3%. Part of that is the measurements', as two of one compound differ by 13% on average, in the 39 that have several. In rev-vdW-DF2 the change between 92 like pairs was off by 14 kJ/mol (81% of its mean size), with the right sign in 40 of the 53 changes of 10 kJ/mol or more.", "On 29, the kelvins at which a measured pressure is reached were off by 8%, 12%, 8% and 12%, in that order of methods, and the pressures by a mean 1.0, 1.6, 1.0 and 1.7 powers of ten. For the 16 metal-organics, hypothetical packings included, log10 of the calculated pressure over the measured one averaged +1.2, +1.9, +0.1 and +2.4, and 9 M(acac)3's entropies of sublimation were 12 to 20% too high, which r²SCAN+rVV10's high enthalpies offset.", "Hypothetical packings were off by 24% in 25 enthalpies and 15% in 6 temperatures, in rev-vdW-DF2. The worst temperature, ZrBr4's, was off by -44%.", "A second DFT program, our DFT code, repeated 44 early crystals' static energies on the same structures. It differed by a mean 1.5% in r²SCAN+rVV10, but was always lower in rev-vdW-DF2: by 4 to 7% for compounds with carbon, and by up to 18% for halides.", "In small crystals, 680 eV (six tested) or finer grids (five) moved the static energies by 0.6% at most. Another 3 Å on the least vacuum and the mesh's least repeat (eleven) moved them by up to 0.3%, or 2% in SbI3. A larger cell for the vibrations moved six crystals' entropies by up to 1.6%, and their lowest optical modes by up to 7%, but in 39 whose first cell had forces of over 0.04 eV/Å it moved the entropy by up to 6%, and in 17 of those a low mode by 10 to 58%. ", "For a random 30 early molecules of over 35 atoms, a longer search of the gas's shapes, from another seed, gained at most 0.6 kJ/mol (0.3% of the static energy). "], "spin": {"net_unpaired_electrons": "0", "about": "No other spin of the crystal's own molecule was calculated."}, "sublimation": [{"change": "Nb2Sr(dmae)2(C2H6O)2(OEt)10, crystal → Nb2Sr(dmae)2(C2H6O)2(OEt)10, gas", "static_energy_kJ_per_mol": {"rev-vdW-DF2": 188.6, "r²SCAN-D4": 158.7, "r²SCAN+rVV10": 196.7, "PBE0-D4": 146.2, "range": "50.5 kJ/mol, 29% of their mean size"}, "enthalpy_at_298_K_kJ_per_mol_guessed_as_2RT_less": {"rev-vdW-DF2": 183.6, "r²SCAN-D4": 153.7, "r²SCAN+rVV10": 191.7, "PBE0-D4": 141.2, "range": "50.5 kJ/mol, 30% of their mean size"}}], "parts_of_the_first_static_energy_kJ_per_mol": {"parting_the_rigid_molecules_in_rev-vdW-DF2": 216.1, "their_relaxing_in_the_gas_in_rev-vdW-DF2": -27.5, "the_D4_term_of_r²SCAN-D4": 127.0, "the_D4_term_of_PBE0-D4": 192.2}, "in_rev-vdW-DF2": {"mean_bonds_Å": {"measured": {"Nb–O": 1.942, "Sr–O": 2.595, "Sr–N": 2.785, "Nb to Sr (bridged, and perhaps no bond)": 3.783}, "relaxed_crystal": {"Nb–O": 1.989, "Sr–O": 2.589, "Sr–N": 2.818, "Nb to Sr (bridged, and perhaps no bond)": 3.777}, "gas": {"Nb–O": 1.99, "Sr–O": 2.596, "Sr–N": 2.815, "Nb to Sr (bridged, and perhaps no bond)": 3.782}}, "crystal": {"density_g_per_cm3": 1.41, "short_contacts_between_molecules_Å": {"H···H": 2.15, "C···H": 2.81, "C···C": 3.63}, "space_group": "Pbcn", "hall_symbol": "-P 2n 2ab", "cell_Å_and_degrees": [14.543, 16.401, 19.603, 90.0, 90.0, 90.0], "fractional_sites": "Nb 0.2347 0.8391 0.8318; Sr 0.0000 0.8522 0.7500; O 0.2075 0.7678 0.9088; O 0.3013 0.9091 0.8935; O 0.3400 0.7725 0.8049; O 0.2711 0.9165 0.7552; O 0.1188 0.9391 0.6845; O 0.1166 0.9063 0.8401; O 0.1531 0.7757 0.7678; N 0.0486 0.7472 0.6420; C 0.1926 0.6875 0.0116; C 0.3732 0.9671 0.9933; C 0.4842 0.7636 0.8665; C 0.3790 0.9651 0.6696; C 0.1466 0.0796 0.6500; C 0.1104 0.0031 0.9343; C 0.2148 0.7702 0.9805; C 0.3548 0.9746 0.9171; C 0.3990 0.7189 0.8407; C 0.3596 0.9508 0.7449; C 0.1330 0.9919 0.6273; C 0.1136 0.9906 0.8572; C 0.1763 0.7115 0.7226; C 0.0310 0.7872 0.5763; C 0.9957 0.6711 0.6454; C 0.1479 0.7326 0.6500; H 0.1793 0.9343 0.7100; H 0.1948 0.6905 0.0677; H 0.2423 0.6411 0.9943; H 0.1232 0.6677 0.9963; H 0.4112 0.9105 0.0041; H 0.4141 0.0191 0.0119; H 0.3081 0.9654 0.0221; H 0.5272 0.7224 0.8975; H 0.4638 0.8158 0.8985; H 0.5260 0.7862 0.8236; H 0.4497 0.9880 0.6628; H 0.3317 0.0106 0.6477; H 0.3721 0.9079 0.6407; H 0.1599 0.1199 0.6060; H 0.2056 0.0838 0.6850; H 0.0855 0.1023 0.6772; H 0.1736 0.9797 0.9581; H 0.0518 0.9699 0.9567; H 0.1032 0.0684 0.9469; H 0.1666 0.8170 0.0006; H 0.2849 0.7902 0.9949; H 0.4210 0.9757 0.8890; H 0.3193 0.0330 0.9057; H 0.4195 0.6686 0.8060; H 0.3608 0.6914 0.8840; H 0.4121 0.9090 0.7662; H 0.3649 0.0093 0.7731; H 0.0722 0.9863 0.5942; H 0.1929 0.9705 0.5974; H 0.1742 0.0225 0.8353; H 0.0521 0.0183 0.8331; H 0.1430 0.6542 0.7401; H 0.2514 0.7015 0.7237; H 0.0507 0.7474 0.5326; H 0.0712 0.8439 0.5732; H 0.9575 0.8022 0.5724; H 0.9221 0.6850 0.6398; H 0.0168 0.6281 0.6044; H 0.0068 0.6405 0.6947; H 0.1835 0.7894 0.6358; H 0.1717 0.6835 0.6147"}, "gas": {"Nb2Sr(dmae)2(C2H6O)2(OEt)10": {"search": "The learned potential OrbMol-v2 relaxed 80 shaken starts, with any groups turned, and no other isomer tried. DFT relaxed the shape that it has in the crystal's start, and the potential's lowest. The second ended lower, by 1.3 kJ/mol.", "ligand_atoms_at_bonding_distance": "Nb has 6 O (×2); Sr has 2 N and 6 O", "dipole_D": 0.93, "structure_Å": "Nb -2.330 1.376 2.653; Nb 2.219 -1.694 -2.532; Sr 0.009 0.050 -0.012; O -4.058 0.624 2.217; O -3.252 3.083 2.830; O -2.490 0.758 4.501; O -0.671 2.348 3.302; O 3.268 -2.873 -1.408; O 3.896 -1.174 -3.372; O 1.741 -3.151 -3.732; O 1.310 -0.446 -3.853; O 1.235 1.747 1.582; O -0.294 1.076 -2.415; O -1.704 1.811 0.761; O 2.255 -0.098 -1.259; O -1.255 -0.297 2.214; O 0.472 -1.987 -1.533; N 1.290 -1.711 1.774; N -2.308 -1.279 -0.895; C -6.137 0.806 0.985; C -3.732 4.811 4.451; C -4.371 1.090 5.988; C 0.583 1.827 5.324; C 4.780 -4.720 -0.974; C 5.016 -1.127 -5.514; C 3.335 -4.670 -4.740; C -0.298 -1.133 -5.548; C 1.984 4.067 1.313; C 0.391 3.180 -3.473; C -2.970 3.539 -0.407; C 4.439 0.928 -0.910; C -5.422 0.984 2.317; C -3.027 4.435 3.154; C -3.483 0.092 5.257; C -0.309 2.822 4.591; C 4.617 -3.222 -1.187; C 4.439 -0.325 -4.354; C 2.086 -4.513 -3.883; C 1.090 -0.578 -5.251; C 2.320 2.661 1.788; C -0.724 2.173 -3.232; C -1.637 3.117 0.197; C 3.022 1.086 -1.447; C -0.811 -1.330 3.077; C -0.609 -2.851 -1.838; C 2.727 -1.411 1.774; C 1.090 -3.119 1.413; C -3.297 -0.269 -1.288; C -2.884 -2.143 0.141; C 0.709 -1.405 3.091; C -1.885 -2.055 -2.072; H 0.507 1.994 2.247; H 0.329 0.507 -2.982; H -7.201 1.070 1.089; H -6.069 -0.236 0.639; H -5.692 1.457 0.217; H -3.356 4.203 5.288; H -3.562 5.873 4.687; H -4.817 4.643 4.364; H -5.134 0.563 6.583; H -4.879 1.753 5.271; H -3.770 1.714 6.667; H 0.864 2.221 6.314; H 1.508 1.632 4.758; H 0.046 0.877 5.464; H 5.834 -4.964 -0.764; H 4.467 -5.279 -1.868; H 4.169 -5.058 -0.122; H 5.456 -0.452 -6.265; H 5.801 -1.811 -5.158; H 4.231 -1.727 -5.999; H 3.594 -5.735 -4.852; H 4.186 -4.146 -4.278; H 3.173 -4.244 -5.742; H -0.454 -1.217 -6.635; H -1.081 -0.473 -5.140; H -0.406 -2.131 -5.099; H 2.838 4.745 1.472; H 1.117 4.466 1.863; H 1.736 4.065 0.240; H 0.031 4.017 -4.093; H 1.238 2.704 -3.992; H 0.760 3.587 -2.518; H -3.282 2.841 -1.199; H -2.892 4.549 -0.845; H -3.750 3.550 0.369; H 4.953 0.109 -1.434; H 4.426 0.693 0.166; H 5.012 1.858 -1.056; H -5.480 2.040 2.648; H -5.905 0.358 3.092; H -1.937 4.620 3.240; H -3.404 5.069 2.326; H -2.985 -0.575 5.989; H -4.094 -0.546 4.588; H -1.223 3.000 5.186; H 0.214 3.793 4.481; H 5.220 -2.873 -2.049; H 4.981 -2.674 -0.293; H 3.656 0.371 -4.717; H 5.237 0.291 -3.892; H 1.235 -5.047 -4.351; H 2.253 -4.960 -2.882; H 1.853 -1.254 -5.681; H 1.215 0.414 -5.729; H 3.186 2.262 1.238; H 2.593 2.676 2.861; H -1.571 2.648 -2.714; H -1.106 1.788 -4.198; H -1.325 3.843 0.973; H -0.846 3.127 -0.580; H 3.050 1.345 -2.523; H 2.510 1.925 -0.935; H -1.253 -2.292 2.751; H -1.160 -1.141 4.109; H -0.740 -3.578 -1.011; H -0.385 -3.433 -2.752; H 3.272 -2.032 2.520; H 2.875 -0.350 2.021; H 3.138 -1.606 0.775; H 1.536 -3.309 0.427; H 1.559 -3.796 2.162; H 0.017 -3.356 1.366; H -2.857 0.392 -2.049; H -3.572 0.330 -0.410; H -4.215 -0.738 -1.707; H -3.185 -1.530 1.002; H -3.773 -2.692 -0.244; H -2.146 -2.885 0.479; H 1.094 -0.421 3.402; H 1.037 -2.153 3.851; H -1.693 -1.341 -2.888; H -2.697 -2.743 -2.405"}}}, "run_times": ["r²SCAN single point on a molecule, to choose its spin, in VASP (133 atoms): 335 s on 32 vCPUs (AMD EPYC).", "rev-vdW-DF2 relaxation of a crystal and its cell in VASP, 2 runs (532 atoms): 8,513 to 11,150 s each on 32 vCPUs (AMD EPYC).", "single points on a crystal, up to r²SCAN+rVV10, in VASP (532 atoms): 3,391 s on 32 vCPUs (Intel Xeon).", "single points on a crystal, up to PBE0, in VASP (532 atoms): 8,089 s on 32 vCPUs (Intel Xeon).", "rev-vdW-DF2 single point on a molecule in its crystal's shape, in VASP (133 atoms): 394 s on 32 vCPUs (AMD EPYC).", "a search of a molecule's shapes, with the learned potential OrbMol-v2 (133 atoms): 2,617 s on 8 vCPUs (AMD EPYC).", "rev-vdW-DF2 relaxation of a molecule in VASP, 2 runs (133 atoms): 5,999 to 12,941 s each on 32 vCPUs (Intel Xeon).", "single points on a molecule, up to r²SCAN+rVV10, in VASP (133 atoms): 1,612 s on 32 vCPUs (AMD EPYC).", "single points on a molecule, up to PBE0, in VASP (133 atoms): 6,969 s on 32 vCPUs (AMD EPYC)."]}